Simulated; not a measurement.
{"formula": "La2PtCu3", "space_group": "Fmmm", "property": "electric field gradients and quadrupole couplings", "method": {"name": "r²SCAN", "program": "dft", "known_error": "These runs use's own PAW data, which differ from the ground state's."}, "notes": ["The gradients are for atoms at rest. Vzz is the tensor's principal value of largest size. A coupling is the size of eQVzz/h, for the isotope's tabulated quadrupole moment Q (Stone, IAEA, INDC(NDS)-0833, 2021). A site's number counts its element's sites in the structure's order.", "Spin–orbit coupling is left out, which can move the gradients at and beside Pt. In our tests it moved some heavy elements' by next to nothing, and Bi's in Bi₂Se₃ by over half.", "We haven't compared a gradient at Pt with measurement, so the known error doesn't cover it."], "values": {"sites": {"La1": {"Vzz_1e21_V_per_m2": 3.1, "asymmetry": 0.03, "isotope": "139La", "quadrupole_coupling_size_MHz": 15.5, "highest_NQR_line_MHz": 3.31}, "La2": {"Vzz_1e21_V_per_m2": 3.17, "asymmetry": 0.18, "isotope": "139La", "quadrupole_coupling_size_MHz": 15.8, "highest_NQR_line_MHz": 3.37}, "Pt": {"Vzz_1e21_V_per_m2": 24.9, "asymmetry": 0.24, "Vzz_axis": "along a"}, "Cu1": {"Vzz_1e21_V_per_m2": 6.25, "asymmetry": 0.16, "isotope": "63Cu", "quadrupole_coupling_size_MHz": 33.2, "highest_NQR_line_MHz": 16.7}, "Cu2": {"Vzz_1e21_V_per_m2": 6.11, "asymmetry": 0.31, "isotope": "63Cu", "quadrupole_coupling_size_MHz": 32.5, "highest_NQR_line_MHz": 16.5}}}, "structure": {"cell": {"a": 7.784, "b": 8.709, "c": 14.924}, "sites": [["La", "8f", 0.25, 0.25, 0.25], ["La", "8g", 0.2464, 0, 0], ["Pt", "8i", 0, 0, 0.1658], ["Cu", "8i", 0, 0, 0.3376], ["Cu", "16m", 0, 0.2425, 0.4186]], "relaxed_in": "r²SCAN", "starting_structure": "a calculated one from the Alexandria database"}, "ground_state": {"method": "r²SCAN", "program": "dft", "energy_above_hull_meV_per_atom": 26, "magnetic_order": "none"}, "notes_on_the_results": {"notes": ["By Löwdin's projections in the DFT code, Pt's d orbitals hold 9.11 electrons, and dxy + dx²−y² − (dxz + dyz)/2 − dz² is −0.01, with z along the axis of Vzz. These counts move charge from anions to cations, so they compare only between sites with like neighbours, and to about 0.03 electron. A positive imbalance makes Vzz more positive, but uneven p orbitals, which aren't counted, often outweigh it.", "The gradient at Pt is what is left of large parts that cancel.", "At La1, La2, Cu1 and Cu2, a coarser mesh of k-points may change the gradient by up to a quarter, or by 0.04 × 10²¹ V/m² where it is small."]}, "run_times": {"this_property": ["r²SCAN single point with electric field gradients (12 atoms, 720 k-points): 2.7 min on 4 vCPUs (Intel Xeon).", "r²SCAN single point with electric field gradients on a coarser k-mesh as a check (12 atoms, 400 k-points): 40 s on 4 vCPUs (Intel Xeon).", "r²SCAN single point (12 atoms, 400 k-points): 25 s on 16 vCPUs (AMD EPYC).", "Together these used 20 vCPU-minutes."]}}